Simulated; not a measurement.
{"formula": "YAu3", "space_group": "Pmmn", "property": "optical response and colour of a metal", "method": {"name": "r²SCAN", "program": "dft", "known_error": "In our tests on 21 metals, its reflectance near 633 nm missed the measured one by 4 percentage points in the median, but by 19 to 28 in copper, TiN and AuAl₂, and in an earlier test by 38 in VN."}, "notes": ["The spectrum is that of independent particles, without local fields or spin–orbit coupling. The free electrons' damping isn't calculated, but taken as 0.1 eV. The transitions between bands are smeared by 0.1 eV, and their lifetimes, which would smooth peaks and dips, are left out.", "A reflectance is a flat surface's at normal incidence, and the colour is that of its mirror reflection in daylight. They and ε are means over polarisations. The film is free-standing and has that mean ε, and the sunlight is AM1.5G. The sphere is far smaller than the wavelength, and a value for a range is a mean over photon energy.", "r²SCAN puts the filled d bands of Au too high, so any transitions from them begin too low, in a true metal by some tenths of an eV.", "The lowest plasmon is taken as the first energy at which ε₁ rises through zero with an ε₂ under 2, or under 5 if that zero is sharp. The strongest peak of energy loss can lie far higher. Over 8 eV ε₁ often grazes zero, so the plasmon can be many eV wide, and another zero could have counted. Its energy hasn't been tested against measurement."], "caution": "The crystal's structure or ground state is in some doubt; see the notes after the results.", "structure": {"origin_choice": 2, "cell": {"a": 5.027, "b": 6.168, "c": 5.114}, "sites": [["Y", "2a", 0.25, 0.25, 0.1551], ["Au", "2b", 0.25, 0.75, 0.1678], ["Au", "4e", 0.25, 0.5078, 0.6606]], "relaxed_in": "r²SCAN", "starting_structure": "a calculated one from the Materials Project"}, "values": {"unscreened_plasma_energy_of_free_electrons_eV": 4.73, "least_unscreened_plasma_energy_over_polarisations_eV": 4.35, "polarisation_of_plasmon_and_onset": "along b", "lowest_plasmon_eV": 11.84, "interband_onset_eV": null, "reflectance_percent": {"450 nm": 48, "550 nm": 60, "633 nm": 65, "650 nm": 64}, "permittivity_at_633_nm": {"ε1": -9.5, "ε2": 16}, "interband_ε2": {"0.5 eV": 71, "0.75 eV": 72, "1 eV": 43, "1.25 eV": 26, "1.5 eV": 19, "2 eV": 15, "3 eV": 6.7, "5 eV": 7.5}, "plasmonic_quality_−ε1/ε2_at_633_nm": 0.58, "colour_CIELAB": {"L*": 82, "a*": 0, "b*": 12, "C*": 12}, "sunlight_absorbed_by_an_opaque_piece_percent": 36, "daylight_through_a_10_nm_film_percent": 34, "width_of_hyperbolic_range_eV": 0.0, "absorption_of_a_small_sphere_in_water_um2_per_um3": {"400 to 700 nm": 26, "700 to 1350 nm": 4.7}, "mean_interband_ε2_from_800_to_2500_nm": 45}, "ground_state": {"method": "r²SCAN", "program": "dft", "energy_above_hull_meV_per_atom": 0, "magnetic_order": "none"}, "notes_on_the_results": {"notes": ["The free electrons' plasma energy is 4.73 eV (4.7 along a, 5.1 along b and 4.3 along c). The plasmon is given for light polarised along b, where the crystal conducts best. That polarisation's ε₁ first rises through zero at 3.64 eV, but with an ε₂ of 5.2 that is too damped to count as a plasmon. The lowest zero that is sharp, or has little loss, is the plasmon at 11.84 eV.", "Up to 8 eV, the mean ε₂ of the transitions between bands has a local peak of 9.0 at 4.0 eV. For light polarised along b, the ε₂ of the transitions between bands is already over 1 at 0.3 eV, the lowest energy that is looked at, so no onset is given. A clear window, in which it stays under 1 just above the plasmon, is looked for only where the plasmon lies under 5 eV.", "At 633 nm, depending on the polarisation, it reflects 61% along a, 70% along b and 63% along c, a contrast of 9 points.", "The absorption of a small sphere of it in water has no strong, clear peak between 0.5 and 5 eV, but rises to 54 μm² per μm³ by 5 eV. The sphere's plasmon needs ε₁ near −3.5 and a small ε₂.", "From 4.11 eV to 5.84 eV, ε₁ is negative for one polarisation and positive for another, and that is the widest of several such stretches. But to count as hyperbolic it has to be larger in size than ε₂ in both, and no such range is 0.05 eV wide. Within that stretch it comes nearest at 5.31 eV, where ε is 0.28 + 7.2i along a, 1.2 + 7.7i along b and −1.1 + 7.6i along c.", "The remaining notes are on the crystal's structure and ground state.", "Learned potentials relaxed some other structures of this formula and put them higher, and DFT didn't calculate them, so one may still be lower."]}, "run_times": {"this_property": ["r²SCAN single point with independent-particle optics (8 atoms, 360 k-points, 56 empty bands): 20 min on 4 vCPUs (AMD EPYC)."]}}